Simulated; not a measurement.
{"formula": "BaCdGe", "space_group": "P6_3/mmc", "property": "optical response and colour of a metal", "method": {"name": "r²SCAN", "program": "dft", "known_error": "In our tests on 21 metals, its reflectance near 633 nm missed the measured one by 4 percentage points in the median, but by 19 to 28 in copper, TiN and AuAl₂, and in an earlier test by 38 in VN."}, "notes": ["The spectrum is that of independent particles, without local fields or spin–orbit coupling. The free electrons' damping isn't calculated, but taken as 0.1 eV. The transitions between bands are smeared by 0.1 eV, and their lifetimes, which would smooth peaks and dips, are left out.", "A reflectance is a flat surface's at normal incidence, and the colour is that of its mirror reflection in daylight. They and ε are means over polarisations. The film is free-standing and has that mean ε, and the sunlight is AM1.5G. The sphere is far smaller than the wavelength, and a value for a range is a mean over photon energy. The dip is the lowest clear local minimum from 390 to 750 nm, and its place is only rough."], "caution": "Some of these results are doubtful; see the notes after them.", "values": {"unscreened_plasma_energy_of_free_electrons_eV": null, "polarisation_of_plasmon_and_onset": "none, as they are those of the mean ε", "lowest_plasmon_eV": null, "interband_onset_eV": null, "reflectance_percent": {"450 nm": 38, "550 nm": 44, "633 nm": 50, "650 nm": 51}, "permittivity_at_633_nm": {"ε1": -1.3, "ε2": 17}, "dip_in_reflectance": {"wavelength_nm": 480, "reflectance_percent": 37}, "interband_ε2": {"0.5 eV": 4.4, "0.75 eV": 8.6, "1 eV": 12, "1.25 eV": 22, "1.5 eV": 27, "2 eV": 16, "3 eV": 13, "5 eV": 6.6}, "plasmonic_quality_−ε1/ε2_at_633_nm": 0.08, "colour_CIELAB": {"L*": 73, "a*": 5, "b*": 8, "C*": 9}, "sunlight_absorbed_by_an_opaque_piece_percent": 53, "daylight_through_a_10_nm_film_percent": 37, "width_of_hyperbolic_range_eV": 0.0, "absorption_of_a_small_sphere_in_water_um2_per_um3": {"400 to 700 nm": 17, "700 to 1350 nm": 3.7}, "mean_interband_ε2_from_800_to_2500_nm": 15}, "structure": {"cell": {"a": 4.696, "c": 9.612}, "sites": [["Ba", "2a", 0, 0, 0], ["Cd", "2c", "1/3", "2/3", 0.25], ["Ge", "2d", "1/3", "2/3", 0.75]], "relaxed_in": "r²SCAN", "starting_structure": "a measured one from the Crystallography Open Database"}, "ground_state": {"method": "r²SCAN", "program": "dft", "energy_above_hull_meV_per_atom": 0, "magnetic_order": "none"}, "notes_on_the_results": {"notes": ["In this method it is a semimetal, whose few free carriers depend on how the Fermi level is smeared. Their plasma energy comes out about 1.1 eV (1.2 across c and 0.6 along c), which is too rough to count as a value, and the plasmon gets none either.", "Up to 8 eV, the mean ε₂ of the transitions between bands has local peaks of 27 at 1.5 eV and 13 at 3.0 eV. It is already over 1 at 0.3 eV, the lowest energy that is looked at, so no onset is given.", "At 633 nm, by axis, ε is −4.4 + 22i across c and 4.8 + 8.0i along c. Depending on the polarisation, it reflects 59% across c and 32% along c, a contrast of 27 points.", "The absorption of a small sphere of it in water has no strong, clear peak between 0.5 and 5 eV, but rises to 82 μm² per μm³ by 5 eV. The sphere's plasmon needs ε₁ near −3.5 and a small ε₂.", "From 3.07 eV to 4.72 eV, ε₁ is negative for one polarisation and positive for another, and that is the widest of several such stretches. But to count as hyperbolic it has to be larger in size than ε₂ in both, and no such range is 0.05 eV wide. Within that stretch it comes nearest at 4.16 eV, where ε is −3.0 + 7.2i across c and 4.7 + 11i along c.", "The remaining notes are on the crystal's structure and ground state.", "Only estimates put some other structures of this formula higher, so one may still be lower. They rest partly on a stored DFT result in the DFT code's r²SCAN+rVV10, shifted by a fit to the scale of the DFT code's r²SCAN, and partly on a structure that a learned potential relaxed, and DFT didn't."]}, "run_times": {"this_property": ["r²SCAN single point with independent-particle optics (6 atoms, 405 k-points, 60 empty bands): 12 min on 4 vCPUs (AMD EPYC)."]}}